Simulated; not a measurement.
{"formula": "BaGeF6", "space_group": "R-3m", "property": "point defect", "of": {"defect": "La on Ba's site"}, "method": {"name": "r²SCAN supercell at one k-point, searched from several starting structures in PBEsol, corrected for its size, and set against HSE06's band edges", "program": "VASP 6.6.1, with our DFT code for the band edges and the permittivity, and pydefect 0.10.1 for the correction", "known_error": "Twenty donors' levels were 0.15 eV from measured ones on average, but the seven deeper than 0.1 eV were 0.4 off and the worst 1.4; formation energies were 0.5 eV off for Schottky and Frenkel pairs, nearly all in halides, and a like calculation of neutral oxygen vacancies was 0.8 eV off."}, "notes": ["Charges from +1 to −1 were calculated, in a supercell of 64 atoms whose images lie 9.7 Å apart. There, at one mean-value k-point, away from Γ, VASP relaxed eleven defect structures with PBEsol, and then, with r²SCAN, the best at each charge that the defect held. A relaxation stops, often at its first step in the second functional, once it is predicted to gain under 4 meV more in the first or 8 meV in the second, and that gain is counted. One that runs out of steps may have up to 50 meV left. The size correction (after Kumagai and Oba) uses a static permittivity of 7.4 to 7.7 by axis.", "Only the nearest neighbours are listed, so longer bonds may be left out.", "The remaining notes are on the crystal's structure and ground state.", "The gap of a halide in r²SCAN is typically 25 to 35% too narrow, by our tests."], "caution": "Some of these results are doubtful; see the notes after them.", "structure": {"cell": {"a": 7.341, "c": 7.107}, "sites": [["Ba", "3a", 0, 0, 0], ["Ge", "3b", 0, 0, 0.5], ["F", "18h", 0.1137, 0.8863, 0.6515]], "relaxed_in": "r²SCAN", "starting_structure": "a measured one from the Crystallography Open Database"}, "values": {"stable_charges": null, "transition_levels": null}, "ground_state": {"method": "r²SCAN", "program": "our DFT code", "energy_above_hull_meV_per_atom": 0, "magnetic_order": "none"}, "notes_on_the_results": {"notes": ["The band edges are HSE06's, by our DFT code, 8.6 eV apart. Aligned by the mean electrostatic potential, HSE06's valence-band top lies 1.14 eV below r²SCAN's, and its conduction-band bottom 0.42 eV above r²SCAN's, whose gap is 7.00 eV with the supercell's settings. Unless it is said below, a deep level stays put while those edges move, so its depth changes by that edge's shift.", "The defect's levels aren't settled, since at a charge of −1 a run didn't finish or didn't settle.", "The study goes on without counting those runs of the defect, so none of the numbers below is settled. As the Fermi level rises through the gap, the defect's charge goes from +1 to 0, then −1. (+1/0) lies 5.43 eV above the valence-band top and 3.13 eV below the conduction-band bottom: its electron traps itself on a single La (one with 12 F neighbours). That comes from the closed shell's own orbital, counted from the band edge, which avoids the self-interaction that spreads such a carrier. This level moves with that edge, so HSE06's shift is no part of its depth. (0/−1) isn't settled: it comes out 7.15 eV above the valence-band top and 1.41 eV below the conduction-band bottom, but would move towards the trapped electron's level by as much as that one is too deep. The crossing (+1/−1) doesn't depend on that, and lies 6.29 eV above the valence-band top. A missing state could only deepen the donor level.", "At a charge of +1, it has 12 F at 2.62 to 2.66 Å, where Ba had 12 F at 2.79 to 2.87 Å. At a charge of −1, it has 12 F at 2.28 to 2.99 Å, where Ba had 12 F at 2.79 to 2.87 Å, and lies 0.3 Å off the site. At a charge of 0 the defect has the trapped electron. 100% of its orbital is on one La. The La's 12 bonds to F, of 2.62 to 2.66 Å, lengthen by between 0.07 and 0.26 Å.", "Formation energy, not settled: −0.43 eV with the Fermi level in mid-gap (−4.71 eV at the valence-band top and −0.69 eV at the conduction-band bottom), under the conditions of growth that favour the defect most, with chemical potentials, counted from the elements at 0 K, of −7.99 eV for La and −6.88 eV for Ba, in equilibrium with elemental Ge, solid LaF₃ from the Materials Project and solid LaGeF₇ (structure by analogy). Where the energy is below zero, the defect would form until it had moved the Fermi level.", "At a charge of 0 the defect can capture a hole from the valence-band top, which frees 5.43 eV. Its luminescence isn't settled, since its levels aren't, so these numbers are only for information. The atoms then move, by 4.4 amu^½ Å in mass-weighted distance, and give 1.48 eV to phonons, so the emission peaks at 3.95 eV. Of that relaxation, 0.59 eV is the correction for the cell's size, mostly for the ions' polarisation beyond it. The motion and its forces are only those within the cell. By the forces that set off that motion, the phonons' mean energy is 46 meV, and so the Huang–Rhys factor is 32. That makes the band 0.61 eV wide at half its height in the cold, and 0.73 eV at 300 K. The two states' parabolas cross 2.6 eV up, which is the classical barrier to capture without light. Any error in HSE06's gap passes into these energies.", "At a charge of −1 at least one starting structure didn't settle, or rearranged the whole cell, and is left out. Where La has a partly filled d or f shell, its levels are less sure, since r²SCAN misplaces such a shell."]}, "run_times": {"this_property": ["Our DFT code, r²SCAN single point (8 atoms, 100 k-points): 8 s on 4 vCPUs (AMD EPYC).", "Our DFT code, HSE06 single point (8 atoms, 54 k-points): 12 s on 16 vCPUs (AMD EPYC).", "Our DFT code, r²SCAN single point with band energies (8 atoms, 160 k-points, bands at 4 k-points): 9 s on 4 vCPUs (AMD EPYC).", "Our DFT code, r²SCAN DFPT Γ-point phonons, permittivity and Born charges with their ground state (8 atoms, 100 k-points, further k-points of its own for the field's response): 12 s on 16 vCPUs (AMD EPYC).", "pydefect, finite-size charge corrections, 16 runs: 2 to 3 s each on 4 vCPUs (AMD EPYC), summing to 42 s.", "Its runs, timed or not, include those on the perfect crystal, and any on an element, but not those behind its hull of competing phases."]}}